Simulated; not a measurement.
{"material": "amorphous Ca₀.₉Si₀.₁O₁.₁ on 4H-SiC", "family": "amorphous insulators on GaN and silicon carbide", "design": {"channel": "4H-SiC", "host": "Ca", "guest": "Si", "share": 0.1, "nitrogen": 0}, "what": "one cell of amorphous Ca₀.₉Si₀.₁O₁.₁", "formula": "Ca48O58Si5", "method": "Quenched from the melt with the learned potential PET-MAD, which also gave the vibrations, and relaxed with its cell in r²SCAN (our DFT code). The gap with vibrations is from one snapshot, so its difference from the gap at rest is noisy. A gap is at Γ. It passes over one filled level for every 20 anions, and up to as many empty ones that are spread over fewer than ten atoms. Our DFT code is version 0.2.0, and VASP is version 6.6.1, in our patched build r10. PET-MAD gives forces in two ways, as the gradient of its energy and by a quicker direct prediction, which needn't agree with it. This cell was quenched with the gradient, and the glasses in the method's own check against measurements with the direct forces. The optical permittivity is from r²SCAN in VASP.", "check_against_measurements": {"summary": "Barriers for holes were compared with 18 photoemission values from three groups, mostly of simple oxides on GaN. A change of insulator within one group's values was 0.63 eV off, against 1.03 eV for predicting no change, but among the metal oxides alone it was hardly better than predicting no change. Barriers for electrons failed the same check (1.6 eV off, no better than no change), and oxynitrides, the interface's own dipole and the other properties are unchecked.", "properties": {"barrier for holes": {"bar": "missed, with an error in a change of 0.63 eV, where 0.5 was allowed and predicting no change gives 1.03", "least_change_taken_as_resolved": "0.65 eV"}}, "failed": {"barrier for electrons": "an error in a change of 1.63 eV, against a bar of 0.50 and 1.60 for predicting no change"}}, "known_limit": "Against 12 measured cases on GaN and SiC, ten of this method's conduction edges were within about 0.8 eV, as often high as low. MgO's was about 3 eV too low, and that of an oxide of Al and Ti 1.5 eV too high. So a change in the barrier for electrons between insulators was no better than predicting none.", "caveats": ["By our own rule, a cell is partly crystallised if its cations' strongest Bragg peak is over half a perfect crystal's. Glassy ones have 0.15 to 0.4 of it, and some lie between.", "The hybrid's gaps of these glasses can miss those of real films by about 2 eV either way. Silica's is 9.9 eV against a measured 8.9 (Afanas'ev and Stesmans, 2000), and MgO's barriers on GaN are 2.3 eV for holes and 0.1 for electrons, against a measured 1.2 and 2.8 (Supardan and colleagues, 2019)."], "quench_ps": 13.8, "partly_crystallised": false, "density_g_cm3": 3.015, "optical_permittivity_zz": 3.217, "gap_ev": {"r2scan": 3.711, "hse06": 4.675, "dielectric_dependent_pbe0": 5.948, "dielectric_dependent_pbe0_with_vibrations": 5.808}, "cations": {"Ca": {"anions_around": 5.458, "median_bond_angstrom": 2.354}, "Si": {"anions_around": 4.0, "median_bond_angstrom": 1.64}}, "largest_force_left_ev_angstrom": 0.015, "structure_from_learned_potential": {"lattice_angstrom": [[11.952, 0.0, 0.0], [0.0, 11.952, 0.0], [0.0, 0.0, 11.952]], "sites_fractional": [["Ca", 0.3222, 0.2735, 0.6536], ["O", 0.1202, 0.9976, 0.4918], ["Ca", 0.916, 0.273, 0.0412], ["Ca", 0.4627, 0.4313, 0.7955], ["Ca", 0.3465, 0.8382, 0.2086], ["Ca", 0.6822, 0.8815, 0.8174], ["Ca", 0.5767, 0.0121, 0.0421], ["O", 0.621, 0.6181, 0.2025], ["O", 0.3632, 0.8757, 0.7693], ["O", 0.0714, 0.582, 0.6961], ["O", 0.6317, 0.561, 0.479], ["Ca", 0.4331, 0.1906, 0.2004], ["Ca", 0.4023, 0.1294, 0.8625], ["O", 0.2964, 0.2885, 0.847], ["O", 0.012, 0.7427, 0.8424], ["O", 0.7933, 0.4863, 0.7173], ["O", 0.1789, 0.8574, 0.089], ["Ca", 0.3399, 0.8871, 0.9564], ["O", 0.1941, 0.2975, 0.5052], ["Ca", 0.6138, 0.4372, 0.3312], ["O", 0.023, 0.1128, 0.0348], ["O", 0.3955, 0.0, 0.115], ["Ca", 0.2033, 0.0658, 0.1089], ["Ca", 0.6502, 0.3226, 0.0786], ["O", 0.0128, 0.3521, 0.21], ["O", 0.4531, 0.1528, 0.3787], ["O", 0.2776, 0.4948, 0.0058], ["O", 0.0348, 0.0856, 0.753], ["O", 0.6682, 0.8207, 0.3779], ["O", 0.1621, 0.0802, 0.2977], ["Ca", 0.21, 0.97, 0.726], ["Ca", 0.3891, 0.3439, 0.0194], ["Si", 0.1114, 0.7006, 0.7571], ["O", 0.7923, 0.2129, 0.1598], ["O", 0.7425, 0.701, 0.8158], ["Ca", 0.6525, 0.196, 0.8228], ["Ca", 0.1406, 0.3997, 0.0805], ["Ca", 0.2217, 0.6709, 0.0238], ["Ca", 0.706, 0.4987, 0.8811], ["O", 0.8657, 0.9541, 0.8312], ["O", 0.9787, 0.1512, 0.4003], ["O", 0.7684, 0.4527, 0.2115], ["Ca", 0.7313, 0.8904, 0.5412], ["Ca", 0.1558, 0.2784, 0.3126], ["O", 0.1628, 0.5147, 0.379], ["O", 0.1192, 0.611, 0.1829], ["Ca", 0.6468, 0.6424, 0.6623], ["Ca", 0.0676, 0.1784, 0.5756], ["Ca", 0.7794, 0.4288, 0.5454], ["Ca", 0.9954, 0.8494, 0.5269], ["O", 0.8939, 0.9946, 0.6079], ["Ca", 0.5699, 0.9949, 0.3561], ["O", 0.4021, 0.7284, 0.0517], ["O", 0.2209, 0.6701, 0.8314], ["Ca", 0.0328, 0.8041, 0.204], ["Ca", 0.8973, 0.3365, 0.7783], ["Ca", 0.8568, 0.0395, 0.174], ["O", 0.6715, 0.9976, 0.2007], ["Ca", 0.3191, 0.5076, 0.4998], ["O", 0.5637, 0.0278, 0.8331], ["O", 0.6567, 0.838, 0.999], ["Si", 0.0565, 0.0398, 0.3746], ["Si", 0.1917, 0.6244, 0.3011], ["O", 0.1398, 0.7382, 0.3601], ["O", 0.9035, 0.5073, 0.435], ["O", 0.8199, 0.1541, 0.7352], ["O", 0.84, 0.6628, 0.2238], ["O", 0.5398, 0.4644, 0.9786], ["O", 0.3185, 0.4633, 0.6758], ["O", 0.5851, 0.8153, 0.628], ["O", 0.2327, 0.036, 0.9067], ["O", 0.7626, 0.5941, 0.031], ["Ca", 0.7797, 0.6607, 0.4101], ["Ca", 0.3792, 0.6956, 0.7223], ["O", 0.7077, 0.2951, 0.4376], ["Ca", 0.565, 0.6769, 0.9611], ["Ca", 0.4417, 0.5525, 0.1405], ["Ca", 0.0523, 0.4564, 0.5362], ["O", 0.0462, 0.3611, 0.9115], ["O", 0.5192, 0.2, 0.0036], ["Ca", 0.4862, 0.9713, 0.6637], ["Ca", 0.8544, 0.2956, 0.3064], ["O", 0.5246, 0.6022, 0.7881], ["O", 0.3936, 0.8933, 0.3952], ["O", 0.2575, 0.2573, 0.1421], ["O", 0.6438, 0.0566, 0.53], ["O", 0.4943, 0.3745, 0.2034], ["O", 0.7661, 0.3221, 0.9204], ["Si", 0.9022, 0.044, 0.7372], ["Ca", 0.8425, 0.7536, 0.9617], ["Ca", 0.0238, 0.9427, 0.955], ["O", 0.9769, 0.94, 0.3301], ["O", 0.8498, 0.7431, 0.5596], ["Ca", 0.1962, 0.4669, 0.8236], ["O", 0.939, 0.3117, 0.5933], ["Ca", 0.9694, 0.5223, 0.2674], ["O", 0.3619, 0.676, 0.5382], ["Ca", 0.3075, 0.0643, 0.4414], ["Ca", 0.1288, 0.1908, 0.8898], ["Ca", 0.5561, 0.2154, 0.5197], ["Ca", 0.8105, 0.1568, 0.5364], ["O", 0.1336, 0.7959, 0.6585], ["O", 0.3265, 0.0846, 0.6318], ["O", 0.5168, 0.2693, 0.7034], ["O", 0.9061, 0.8749, 0.089], ["Ca", 0.2531, 0.8083, 0.492], ["Ca", 0.8885, 0.6478, 0.714], ["O", 0.3251, 0.6372, 0.2786], ["Ca", 0.7096, 0.8192, 0.1875], ["Ca", 0.5145, 0.736, 0.449], ["Si", 0.7464, 0.5788, 0.1638]]}, "structure_after_r2scan": {"lattice_angstrom": [[12.092, 0.277, -0.691], [0.277, 12.003, -0.589], [-0.691, -0.589, 11.427]], "sites_fractional": [["Ca", 0.3205, 0.2786, 0.6241], ["O", 0.1265, 0.9972, 0.5045], ["Ca", 0.9244, 0.2478, 0.0336], ["Ca", 0.4241, 0.4351, 0.8189], ["Ca", 0.3526, 0.8424, 0.2086], ["Ca", 0.7156, 0.8995, 0.88], ["Ca", 0.5601, 0.0215, 0.096], ["O", 0.6112, 0.624, 0.1879], ["O", 0.3301, 0.8431, 0.6917], ["O", 0.0919, 0.6694, 0.6385], ["O", 0.6555, 0.5546, 0.4892], ["Ca", 0.4194, 0.2174, 0.2453], ["Ca", 0.4211, 0.1397, 0.8512], ["O", 0.2941, 0.2929, 0.8404], ["O", 0.0384, 0.6689, 0.8614], ["O", 0.7859, 0.4932, 0.7336], ["O", 0.1878, 0.8646, 0.0814], ["Ca", 0.3108, 0.8546, 0.9031], ["O", 0.1674, 0.2972, 0.4914], ["Ca", 0.6144, 0.4367, 0.3291], ["O", 0.0444, 0.0996, 0.0244], ["O", 0.4181, 0.0209, 0.2193], ["Ca", 0.2189, 0.0535, 0.1075], ["Ca", 0.6544, 0.294, 0.0558], ["O", 0.9989, 0.3515, 0.2014], ["O", 0.4018, 0.2379, 0.4411], ["O", 0.2682, 0.4933, 0.0128], ["O", 0.0401, 0.1088, 0.7399], ["O", 0.6646, 0.8105, 0.3898], ["O", 0.1491, 0.0562, 0.2982], ["Ca", 0.2066, 0.9944, 0.7048], ["Ca", 0.3741, 0.3354, 0.0389], ["Si", 0.1209, 0.7206, 0.775], ["O", 0.7987, 0.1943, 0.142], ["O", 0.7926, 0.741, 0.8065], ["Ca", 0.6853, 0.157, 0.7698], ["Ca", 0.14, 0.418, 0.1071], ["Ca", 0.2113, 0.6717, 0.024], ["Ca", 0.6612, 0.444, 0.8532], ["O", 0.8458, 0.0249, 0.7937], ["O", 0.9728, 0.1512, 0.3936], ["O", 0.745, 0.4427, 0.1946], ["Ca", 0.7428, 0.8779, 0.5864], ["Ca", 0.1307, 0.2512, 0.2999], ["O", 0.1699, 0.514, 0.3354], ["O", 0.085, 0.6257, 0.1599], ["Ca", 0.6558, 0.6396, 0.6922], ["Ca", 0.0407, 0.2307, 0.5836], ["Ca", 0.799, 0.4173, 0.5514], ["Ca", 0.0081, 0.8297, 0.5215], ["O", 0.8981, 0.9909, 0.5748], ["Ca", 0.5598, 0.9702, 0.3754], ["O", 0.3974, 0.7359, 0.0468], ["O", 0.2433, 0.6805, 0.8325], ["Ca", 0.0498, 0.8285, 0.1879], ["Ca", 0.9028, 0.3542, 0.7977], ["Ca", 0.8569, 0.0283, 0.1743], ["O", 0.6988, 0.0084, 0.2619], ["Ca", 0.3453, 0.4582, 0.4216], ["O", 0.5786, 0.0305, 0.8319], ["O", 0.6352, 0.8514, 0.0321], ["Si", 0.0535, 0.0343, 0.3837], ["Si", 0.1747, 0.6357, 0.2831], ["O", 0.1217, 0.7367, 0.3689], ["O", 0.9075, 0.4822, 0.4317], ["O", 0.8505, 0.1977, 0.6546], ["O", 0.8271, 0.6476, 0.2128], ["O", 0.5225, 0.4364, 0.998], ["O", 0.2858, 0.4681, 0.6636], ["O", 0.5921, 0.8001, 0.6305], ["O", 0.2795, 0.0416, 0.9087], ["O", 0.7333, 0.5729, 0.0062], ["Ca", 0.7779, 0.6469, 0.4086], ["Ca", 0.364, 0.6442, 0.6905], ["O", 0.7063, 0.2887, 0.4216], ["Ca", 0.5594, 0.685, 0.9797], ["Ca", 0.4286, 0.5617, 0.1367], ["Ca", 0.1079, 0.4829, 0.5407], ["O", 0.0489, 0.3533, 0.9351], ["O", 0.501, 0.1944, 0.0611], ["Ca", 0.4797, 0.9454, 0.6583], ["Ca", 0.8546, 0.307, 0.2979], ["O", 0.5247, 0.5885, 0.7969], ["O", 0.4033, 0.8892, 0.4262], ["O", 0.2457, 0.2522, 0.1466], ["O", 0.6359, 0.0622, 0.5474], ["O", 0.4398, 0.4154, 0.259], ["O", 0.7668, 0.2924, 0.9034], ["Si", 0.9102, 0.077, 0.6945], ["Ca", 0.8764, 0.6863, 0.9696], ["Ca", 0.0009, 0.9414, 0.9209], ["O", 0.9685, 0.9376, 0.3264], ["O", 0.8667, 0.7406, 0.5531], ["Ca", 0.1661, 0.4485, 0.8233], ["O", 0.0156, 0.4066, 0.6715], ["Ca", 0.968, 0.5255, 0.2699], ["O", 0.3773, 0.6314, 0.4973], ["Ca", 0.3098, 0.0643, 0.4448], ["Ca", 0.15, 0.1908, 0.9066], ["Ca", 0.5687, 0.2408, 0.5397], ["Ca", 0.7836, 0.103, 0.4463], ["O", 0.1078, 0.8566, 0.7824], ["O", 0.3437, 0.0913, 0.6452], ["O", 0.538, 0.2985, 0.7277], ["O", 0.9002, 0.8674, 0.0547], ["Ca", 0.2795, 0.7907, 0.4948], ["Ca", 0.9103, 0.6289, 0.6951], ["O", 0.2925, 0.6683, 0.2454], ["Ca", 0.7222, 0.8199, 0.2111], ["Ca", 0.5281, 0.7161, 0.4556], ["Si", 0.7266, 0.5661, 0.1455]]}, "run_times": ["r²SCAN and HSE06 on the channel's crystal in our DFT code (8 atoms): 8 s on 16 vCPUs (Intel Xeon).", "melt and quench of the insulator on the channel with PET-MAD, 10 runs (285 atoms): 1,334 to 2,200 s each on 16 vCPUs (AMD EPYC).", "r²SCAN relaxation of the stack in our DFT code, 10 runs (381 atoms): 243 to 805 s each on 16 vCPUs (Intel Xeon).", "melt, quench and vibrations of the glass with PET-MAD, on its energy's gradient, 6 runs (111 atoms): 3,617 to 3,742 s each on 4 vCPUs (AMD EPYC).", "r²SCAN relaxation of the glass in our DFT code, 6 runs (111 atoms): 150 to 473 s each on 16 vCPUs (AMD EPYC).", "levels of the glass in our DFT code, once with HSE06 and twice with dielectric-dependent PBE0, 6 runs (111 atoms): 240 to 709 s each on 16 vCPUs (AMD EPYC, Intel Xeon)."]}